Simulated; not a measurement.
{"formula": "BiCrO4F", "space_group": "C2/m", "property": "lattice thermal conductivity", "of": {"temperature_K": 300}, "method": {"name": "the phonons' Boltzmann equation by relaxation times, with three-phonon and isotope scattering, and wave-like tunnelling between branches, on forces from r²SCAN", "program": "The DFT code and phono3py 4.13, with our own scripts for the force constants", "known_error": "In our tests near 300 K, some in PBEsol, crystals that were too anharmonic for this method or had imaginary modes came out at 0.3 to 4 times the measured value."}, "notes": ["The crystal is taken as perfectly ordered, and any mixing of its elements on one kind of site, as in a solid solution, would usually lower the conductivity, and greatly if their masses differ widely.", "An element's sites are numbered in the order in which the structure lists them.", "Wavevectors q are in the reciprocal axes of the conventional cell.", "The vibrations are calculated without spin–orbit coupling, which can shift them with such heavy atoms."], "caution": "Some of these results are doubtful; see the notes after them.", "structure": {"cell": {"a": 9.503, "b": 7.255, "c": 6.776, "beta": 106.58}, "sites": [["Bi", "4i", 0.2037, 0, 0.1262], ["Cr", "4i", 0.3495, 0, 0.7166], ["O", "4i", 0.2476, 0, 0.4778], ["O", "4i", 0.4801, 0, 0.2741], ["O", "8j", 0.1885, 0.3193, 0.1558], ["F", "4i", 0.0143, 0, 0.8213]], "relaxed_in": "r²SCAN", "starting_structure": "a calculated one from the Alexandria database"}, "values": {"conductivity_W_per_m_K": null}, "ground_state": {"method": "r²SCAN", "program": "dft", "energy_above_hull_meV_per_atom": 0, "magnetic_order": "none"}, "notes_on_the_results": {"notes": ["The conductivity isn't settled, since the fitted force constants give imaginary phonons, among them one of 13i cm⁻¹ at q = (0, 1/2, 0) (in the Brillouin zone of C2/m), with 43% of its kinetic energy on Bi, 26% on O (12% on O3), 19% on Cr and 12% on F, so the crystal may be unstable at 0 K in this method, though the error from the fit or the k-points can be as large in a soft mode.", "With the imaginary modes simply left out, phono3py gives 0.89 W/(m K) at 300 K, as a mean over directions, with principal values from 0.79 to 0.95. That is by relaxation times and tunnelling, and without four-phonon scattering. It may be far off, and counts as no value. In our test in DFT, five real crystals with modes of up to 110i cm⁻¹ came out at 0.3 to 1.9 times their measured conductivities.", "A separate calculation of its harmonic spectrum, by frozen waves, found no imaginary mode at its own wavevectors.", "The remaining notes are on the crystal's structure and ground state.", "Without spin–orbit coupling, a wide gap in r²SCAN of an oxide of Bi is typically within about 10% of the measured edge of absorption."]}, "run_times": {"this_property": ["Drawing of randomly displaced supercells: 2 s on 4 vCPUs (AMD EPYC).", "r²SCAN single point, 56 runs: from 8 s (70 atoms, 4 k-points) to 24 s (70 atoms, 9 k-points) on 16 vCPUs, summing to 13 min.", "r²SCAN single point, 48 runs: from 17 s (56 atoms, 2 k-points) to 34 s (42 atoms, 2×2×2 k-mesh) on 4 vCPUs, summing to 20 min.", "r²SCAN DFPT permittivity and Born charges with their ground state (14 atoms, 75 k-points, further k-points of its own for the field's response): 18 s on 16 vCPUs (AMD EPYC).", "phono3py, harmonic phonons, after a fit of force constants to given forces (14 atoms, 630 q-points): 77 s on 16 vCPUs (Intel Xeon).", "phono3py, phonon Boltzmann transport by relaxation times with three-phonon scattering, after a fit of force constants to given forces (14 atoms, 630 q-points): 3.4 min on 16 vCPUs (Intel Xeon).", "Together these used 6.3 vCPU-hours."]}}